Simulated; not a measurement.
{"formula": "Li2CdCrCl6", "space_group": "P1", "property": "magnetic ground state among collinear orders", "method": {"name": "r²SCAN+U (U = 1 eV on Cr)", "program": "dft", "known_error": "On oxides and halides with a U in our tests, it told rightly whether a magnet has a net moment or is an antiferromagnet in 158 of 184, missed measured ordered moments by 0.3 μB on average, and gave an order to 10 of 11 that really have none. Its competing phases and elements may have used any of our builds. Put on one zero, their energies agreed within 0.13 meV per atom in nine of ten, but about one magnetic run in fifty ended in another state."}, "notes": ["The moments are spins alone, and a site's is that within a sphere whose radius is about 0.4 of its atom's shortest bond.", "In our tests on five chlorides and bromides, the gap in r²SCAN with a U was up to 1.5 eV too narrow.", "With a U, an order of the d orbitals can distort a crystal far more than it really does."], "caution": "Some of these results are doubtful; see the notes after them.", "structure": {"cell": {"a": 6.332, "b": 6.371, "c": 6.854, "alpha": 62.9, "beta": 89.55, "gamma": 62.62}, "sites": [["Li", "1a", 0, 0, 0], ["Li", "1a", 0.4979, 0.9908, 0.4883], ["Cd", "1a", 0.2971, 0.4014, 0.9043], ["Cr", "1a", 0.7978, 0.3943, 0.417], ["Cl", "1a", 0.0554, 0.535, 0.1984], ["Cl", "1a", 0.2188, 0.8849, 0.7075], ["Cl", "1a", 0.3799, 0.9139, 0.1887], ["Cl", "1a", 0.5892, 0.2025, 0.6806], ["Cl", "1a", 0.7145, 0.2185, 0.1992], ["Cl", "1a", 0.8805, 0.5263, 0.6764]], "relaxed_in": "r²SCAN+U (U = 1 eV on Cr)", "starting_structure": "a calculated one from the Alexandria database"}, "values": {"magnetic_order": "antiferromagnetic", "kind_of_order_is_decided_in_this_method": true, "net_moment_μB_per_formula_unit": 0.0, "site_moments_μB": {"Cr": [3.46, -3.46]}, "list_of_orders": [{"order": "the ground state's order (spins opposed in all of the Cr–Cr pairs at 6.33 Å, none at 6.37 Å and none at 6.85 Å)", "energy_meV_per_magnetic_atom": -0.8}, {"order": "spins opposed in none of the Cr–Cr pairs at 6.33 Å, all at 6.37 Å and none at 6.85 Å", "energy_meV_per_magnetic_atom": -0.5}, {"order": "spins opposed in none of the Cr–Cr pairs at 6.33 Å, all at 6.37 Å and all at 6.85 Å", "energy_meV_per_magnetic_atom": -0.2}, {"order": "spins opposed in all of the Cr–Cr pairs at 6.33 Å, all at 6.37 Å and all at 6.85 Å", "energy_meV_per_magnetic_atom": -0.1}, {"order": "parallel spins", "energy_meV_per_magnetic_atom": 0}]}, "ground_state": {"method": "r²SCAN+U", "program": "dft", "energy_above_hull_meV_per_atom": 29}, "notes_on_the_results": {"notes": ["By their coarse meshes of k-points, the list's energies can be several meV off.", "The lowest orders that were compared lie within 1 meV per magnetic atom of each other, so in this method the crystal would order only below about 10 K, if at all, unless other pairs of spins couple more strongly.", "The crystal's relaxation began in space group R3 with 10 atoms in the primitive cell, and didn't keep that symmetry.", "Spins are opposed in all of the Cr–Cr pairs at 6.33 Å and in none at 6.37 Å. The spins form alternating (100) layers, 5.4 Å apart. With its spins parallel, the net moment is 4.00 μB per formula unit, which counts the spin outside the spheres too.", "This is the lowest state found from eight collinear starts. The list's distances and energies, per Cr, are from rougher runs with fewer k-points, on the structure relaxed from parallel spins. With the full k-points, and relaxed only where that promised a gain, this state lies 0.8 meV per Cr below parallel spins. Relaxing this order promised next to no gain, so its structure is the one to which the parallel start relaxed. The list leaves out further states, from 0.0 up.", "The electrons with a U may settle in several states, and this is the lowest that a search found in this cell. The orbitals with a U have less symmetry than the starting structure, and the atoms were free to follow. A run that starts from free atoms' orbitals, with high parallel spins, ends instead in a metal. That lies 17 meV per atom above the lowest state that a search of the orbitals finds, with both on a starting guess that a learned potential had relaxed and DFT hadn't."]}}